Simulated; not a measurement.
{"formula": "PtCu7", "space_group": "Fm-3m", "property": "relaxed structure and formation energy", "method": {"name": "r²SCAN", "program": "dft", "known_error": "On alloys and other crystals with few anions or none in our tests, it missed measured formation enthalpies by 0.05 eV per atom and volumes by 1.5% on average. Its competing phases and elements may have used any of our builds. Put on one zero, their energies agreed within 0.13 meV per atom in nine of ten, but about one magnetic run in fifty ended in another state."}, "notes": ["A learned potential took the relaxation's first steps, and DFT finished it. No distortion of lower symmetry was looked for, except any that an order of spins or orbitals brings, so the crystal may be unstable against one.", "The values with spin–orbit coupling rest on a further run, with no atom moved. All the others leave it out.", "The hull is built from a list of measured and predicted phases of these elements, in the same method. Most of those were relaxed by a learned potential and then loosely by DFT, which in a few left the potential's cell as it was.", "In our tests the cohesive energies of 22 transition metals missed by 0.4 eV per atom on average, and a compound carries its elements' errors in proportion.", "The states at the Fermi level are averaged over about 0.1 eV.", "A label such as Cu1 counts that element's sites, in the structure's order.", "The formation energy is relative to fcc Pt and fcc Cu.", "Our list of phases has no other structure of this formula, so none was compared."], "structure": {"cell": {"a": 7.275}, "sites": [["Pt", "4a", 0, 0, 0], ["Cu", "4b", 0.5, 0.5, 0.5], ["Cu", "24d", 0, 0.25, 0.25]], "relaxed_in": "r²SCAN", "before_relaxation": {"source": "a calculated one from the Alexandria database", "space_group": "Fm-3m", "cell": {"a": 7.367}, "sites": [["Pt", "4a", 0, 0, 0], ["Cu", "4b", 0.5, 0.5, 0.5], ["Cu", "24d", 0, 0.25, 0.25]]}}, "values": {"formation_energy_eV_per_atom": -0.088, "energy_above_hull_meV_per_atom": 0, "cohesive_energy_eV_per_atom": 4.21, "band_gap_eV": 0.0, "states_at_fermi_level_per_eV_per_atom": 0.24, "unenhanced_sommerfeld_coefficient_mJ_per_K2_per_mol_of_atoms": 0.57, "density_g_per_cm3": 11.04, "volume_Å3_per_atom": 12.03, "magnetic_order": "none", "formation_energy_with_spin_orbit_eV_per_atom": -0.085, "band_gap_with_spin_orbit_eV": 0.0, "states_at_fermi_level_with_spin_orbit_per_eV_per_atom": 0.25, "dimensions_of_bonding": 3, "is_polar": false, "nearest_neighbours_Å": {"Cu–Cu": 2.57, "Pt–Cu": 2.57}, "neighbours": {"Pt": "12 Cu at 2.57 Å [cuboctahedron]", "Cu1": "12 Cu at 2.57 Å [cuboctahedron]", "Cu2": "2 Pt at 2.57 Å and 10 Cu at 2.57 Å [cuboctahedron]"}, "lowest_mixture_of_other_formulas": [{"formula": "PtCu8", "space_group": "I4/mmm", "share_of_atoms": 0.9, "formation_energy_eV_per_atom": -0.073, "structure_is_from": "Alexandria"}, {"formula": "PtCu3", "space_group": "Pm-3m", "share_of_atoms": 0.1, "formation_energy_eV_per_atom": -0.158, "structure_is_from": "the Materials Project"}], "energy_above_that_mixture_meV_per_atom": -7}, "notes_on_the_results": {"notes": ["The relaxed crystal is itself among the listed phases, one from Alexandria.", "No lower state came from starting with parallel spins."]}, "run_times": {"relaxation_and_ground_state": ["The learned potential PET-MAD, first guess at the structure, which DFT may not use (8 atoms): 10 s on 4 vCPUs (Intel Xeon).", "r²SCAN single point, 5 runs (8 atoms): from 4 s (7×7×7 k-mesh, spin-polarised, light settings) to 12 s (1,024 k-points) on 4 vCPUs, summing to 34 s.", "r²SCAN relaxation (8 atoms, 7×7×7 k-mesh, 5 steps): 10 s on 4 vCPUs (AMD EPYC).", "r²SCAN single point with band energies (8 atoms, 8×8×8 k-mesh, bands at 96 k-points): 13 s on 4 vCPUs (Intel Xeon Platinum 8124M).", "r²SCAN single point with density of states (8 atoms, 6×6×6 k-mesh, 12×12×12 k-mesh for the density of states): 7 s on 4 vCPUs (Intel Xeon 6975P-C).", "r²SCAN+SOC single point with density of states (8 atoms, 6×6×6 k-mesh, 12×12×12 k-mesh for the density of states): 27 s on 4 vCPUs (Intel Xeon 6975P-C).", "Together these used 6.7 vCPU-minutes."]}}